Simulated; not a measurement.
{"formula": "Cu2Se3", "space_group": "Fdd2", "property": "plasma frequency and Fermi velocity", "method": {"name": "r²SCAN", "program": "The DFT code and BoltzTraP2 26.3.1", "known_error": "In our tests on 28 metals, its plasma frequencies missed the measured ones by 13% in the median and were mostly too high, most of all in the magnets Fe and FeSn, at 1.7 and 2.6 times the measured."}, "notes": ["BoltzTraP2 interpolated the bands from 1483 irreducible k-points. The sums over the Fermi surface are at 300 K, without spin–orbit coupling. The plasma frequency is Drude's, unscreened. All electrons are taken to have one mean free path λ, which isn't calculated. Correlations that make electrons heavier are left out."], "structure": {"cell": {"a": 11.18, "b": 17.885, "c": 4.232}, "sites": [["Cu", "16b", 0.11, 0.1975, 0], ["Se", "8a", 0, 0, 0.0953], ["Se", "16b", 0.0542, 0.3258, 0.1731]], "relaxed_in": "r²SCAN", "starting_structure": "a calculated one from the Alexandria database"}, "values": {"plasma_frequency_eV": 2.72, "rms_fermi_velocity_1e5_m_per_s": 4.17, "resistivity_times_mean_free_path_1e-16_ohm_m2": 30.1, "lowest_plasma_frequency_eV": 1.6, "highest_plasma_frequency_eV": 3.72, "resistivity_times_mean_free_path_along_best_axis_1e-16_ohm_m2": 18.2, "resistivity_times_mean_free_path_along_worst_axis_1e-16_ohm_m2": 77.4}, "ground_state": {"method": "r²SCAN", "program": "dft", "energy_above_hull_meV_per_atom": 99, "magnetic_order": "none"}, "notes_on_the_results": {"notes": ["The plasma frequency is 3.72 eV along b, 2.42 along a and 1.60 along c, with a root mean square of 2.72. On their own k-mesh, these sums have 0.35 states per eV and atom at the Fermi level.", "The resistivity times λ is 18.2 × 10⁻¹⁶ Ω m² along b, 31.5 along a and 77.4 along c, with a harmonic mean of 30.1."]}, "run_times": {"this_property": ["r²SCAN single point with band energies, 8 runs (10 atoms, 225 k-points): from 17 s (bands at 112 k-points) to 63 s (bands at 741 k-points) on 16 vCPUs (AMD EPYC), summing to 5.1 min.", "BoltzTraP2, band interpolation and Boltzmann transport, 4 runs (10 atoms, 4 bands): from 3 s (561 irreducible k-points) to 13 s (1,483 irreducible k-points) on 4 vCPUs (AMD EPYC), summing to 25 s.", "Together these used 83 vCPU-minutes."]}}